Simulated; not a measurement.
{"reaction": "AlMe2Cl(PH3) → AlMe2Cl + PH3", "what": "Loss of PH3 from chlorodimethyl(phosphine)aluminium as a neutral molecule, in the gas", "ligands": {"Me": "methyl", "PH3": "phosphine"}, "about": "Each species is calculated as one uncharged molecule in vacuum, in its lowest form found, whatever its form in a real solid, liquid or vapour. Molecules are chosen to fill series, and some have never been made.", "series": ["Loss of L from AlMe2ClL as a neutral molecule, in the gas"], "method": {"program": "The DFT code, in Gaussian basis sets, with all electrons and scalar relativity (X2C).", "structures": "Shapes, conformers and spins were searched with the learned potential OrbMol-v2. The lowest few of each spin were then relaxed in PBE0-D3(BJ), which also gave the harmonic vibrations. That used x2c-TZVPPall on C and H, and the energies' basis on other atoms.", "energies": "Single points on those structures, each with a search for lower electronic states, in x2c-TZVPPall (quadruple zeta from K on) with added diffuse functions, and with no counterpoise correction. Open shells are unrestricted, and so is a singlet where that lowers it. Each species has the spin that is lowest in ωB97M-V, which is the main method. ωB97M(2) is a double hybrid.", "CCSD(T)": "On restricted Hartree–Fock orbitals, in x2c-TZVPPall, plus MP2's change on going to x2c-QZVPPall with added diffuse functions. Hf to Hg instead have cc-pwCVTZ-PP and cc-pwCVQZ-PP, with core potentials. The valence is correlated, with any shells just under it, and the rest is frozen. It isn't extrapolated to a complete basis.", "thermal_terms": "An ideal gas at 1 bar, of rigid rotors with PBE0-D3(BJ)'s unscaled harmonic vibrations. The entropy of modes under about 100 cm⁻¹ is damped by Grimme's formula. Only one conformer counts, so entropies and free energies of floppy molecules are rough. All the methods share these terms, and the spin–orbit shift.", "charges_and_bond_orders": "Intrinsic charges and spin populations come from the DFT code's own form of intrinsic atomic orbitals, and bond orders are Wiberg–Mayer indices in similar orbitals.", "spin_orbit_coupling": "Only degenerate radicals' first-order lowering is counted, from their PBE0 orbitals, or for a free atom from the DFT code's built-in PBE atom."}, "check_against_measurements": "On 25 measured binding enthalpies of neutral ligands (mostly CO on transition metals, and amines and ethers on group 13), ωB97M-V is off by a mean of 13 kJ/mol (12%), and misses the marks that were set beforehand. Its changes between like molecules are 52% off, and 23 of the 27 clear ones have the right sign. The other methods' mean errors are PBE0-D3(BJ) 14% (a miss), r²SCAN-D4 17% (a miss), ωB97M(2) 27% (a miss), CCSD(T) 9.9% on 18. CCSD(T)'s leaves out 2 cases with a free Cu atom or opposed spins, withheld by a rule made after this check showed that such values can be far off.", "check_of_the_search": "Of 139 random reactions that were searched again, with 2.5 times the effort and other random starts, 0 of 263 species and 2 of 32 saddles came out over 4 kJ/mol lower. The largest fall in a barrier was 41 kJ/mol (13%). The reaction enthalpies moved by a mean of 0.1 kJ/mol (0.04%). That leaves out 1 whose repeat hadn't ended.", "products_less_reactants": {"enthalpy_at_298_K_kJ_per_mol": {"ωB97M-V": 45.2, "PBE0-D3(BJ)": 55.7, "r²SCAN-D4": 52.4, "ωB97M(2)": 46.3, "CCSD(T)": 47.0}, "agreement": "The 5 values agree on its sign. They span 11 kJ/mol, or 23% of ωB97M-V's.", "its_parts_kJ_per_mol": {"ωB97M-V electronic energy": 52.0, "spin–orbit shift": 0.0, "PBE0-D3(BJ) zero-point energy": -8.2, "heating to 298 K": 1.3}, "PBE0-D3(BJ)_entropy_at_298_K_J_per_mol_K": 140, "ωB97M-V_Gibbs_energy_at_1_bar_kJ_per_mol": {"298 K": 3, "500 K": -25, "700 K": -53}, "D3(BJ)_dispersion's_part_of_PBE0's_value_kJ_per_mol": 11.8}, "the_broken_bond_in_PBE0-D3(BJ)": {"ligand": "PH3", "distances_Å": {"Al–P": 2.554}, "bond_order": 0.49, "relaxed_force_constant_N_per_m": 52, "ligand's_intrinsic_charge_e": 0.29, "ligand's_Bader_charge_e": 0.03, "electronic_energy_to_part_the_unrelaxed_fragments_kJ_per_mol": 81, "their_relaxation_afterwards_kJ_per_mol": {"the rest": -14, "the ligand": -5}}, "ceilings_on_the_rate": {"method": "A rough ceiling, as no path was searched: the equilibrium constant, times the rate at which the two products would rejoin if every collision of hard spheres 5 Å across did so, and at most kT/h. A barrier to rejoining, a change of spin or the need to line up makes the real rate lower, perhaps by powers of ten. It's the forward rate alone, in the high-pressure limit, so a small molecule at a reactor's pressure can be far slower, and a surface far faster. The rates aren't checked against measurements, and an error of 10 kJ/mol changes one 8-fold at 300 °C. The methods share their entropies, whose error can be tenfold too, and isn't in the spread.", "200 °C": {"log10_of_the_rate_per_s": {"ωB97M-V": 12.3, "PBE0-D3(BJ)": 11.1, "r²SCAN-D4": 11.5, "ωB97M(2)": 12.1, "CCSD(T)": 12.1}, "spread_across_methods_in_powers_of_ten": 1.2, "in_ωB97M-V": {"set_by": "the products' parting", "ΔH_kJ_per_mol": 43, "log10_of_the_prefactor_of_exp(−ΔH/RT)_per_s": 17.0}}, "300 °C": {"log10_of_the_rate_per_s": {"ωB97M-V": 13.1, "PBE0-D3(BJ)": 12.1, "r²SCAN-D4": 12.4, "ωB97M(2)": 13.0, "CCSD(T)": 12.9}, "spread_across_methods_in_powers_of_ten": 1.0, "in_ωB97M-V": {"set_by": "the products' parting", "ΔH_kJ_per_mol": 41, "log10_of_the_prefactor_of_exp(−ΔH/RT)_per_s": 16.8}}, "400 °C": {"log10_of_the_rate_per_s": {"ωB97M-V": 13.1, "PBE0-D3(BJ)": 12.8, "r²SCAN-D4": 13.0, "ωB97M(2)": 13.1, "CCSD(T)": 13.1}, "spread_across_methods_in_powers_of_ten": 0.4, "at the cap that kT/h sets": ["ωB97M-V", "ωB97M(2)", "CCSD(T)"]}}, "species": [{"species": "AlMe2Cl(PH3)", "name": "chlorodimethyl(phosphine)aluminium", "formula": "C2H9AlClP", "spin": "singlet", "starts_relaxed": {"by the learned potential": 32, "by DFT, until clearly higher": 2}, "in_PBE0-D3(BJ)": {"bonds_to_the_centre": [{"ligand": "Me", "count": 2, "distances_Å": {"Al–C": 1.956}, "bond_order": 0.8, "relaxed_force_constant_N_per_m": 225, "ligand's_intrinsic_charge_e": -0.4}, {"ligand": "Cl", "count": 1, "distances_Å": {"Al–Cl": 2.159}, "bond_order": 0.81, "relaxed_force_constant_N_per_m": 184, "ligand's_intrinsic_charge_e": -0.44}, {"ligand": "PH3", "count": 1, "distances_Å": {"Al–P": 2.554}, "bond_order": 0.49, "relaxed_force_constant_N_per_m": 52, "ligand's_intrinsic_charge_e": 0.29}], "angles_degrees": {"C–Al–C": [123], "C–Al–Cl": [115], "C–Al–P": [102], "Cl–Al–P": [90]}, "centre's_charge_e": {"intrinsic": 0.95, "Bader": 2.33}, "dipole_moment_D": 4.41, "highest_filled_level_eV": -7.36, "orbital_gap_eV": 6.69, "zero_point_energy_kJ_per_mol": 261.0, "entropy_at_298_K_J_per_mol_K": 420, "strongest_harmonic_infrared_bands_[cm⁻¹,km/mol]": [[423, 42], [686, 143], [706, 81], [732, 117], [1217, 55]], "atoms_Å": "Al 0.000 0.000 0.000; C -0.501 -1.633 0.952; H -0.679 -2.470 0.271; H -1.428 -1.475 1.512; H 0.258 -1.941 1.676; C -0.929 0.645 -1.595; H -1.912 1.042 -1.325; H -0.386 1.452 -2.093; H -1.097 -0.152 -2.326; Cl 0.894 1.537 1.225; P 2.295 -0.615 -0.935; H 2.544 -1.629 -1.884; H 3.261 -0.979 0.023; H 2.997 0.435 -1.558"}}, {"species": "AlMe2Cl", "name": "chlorodimethylaluminium (DMAC)", "formula": "C2H6AlCl", "spin": "singlet", "starts_relaxed": {"by the learned potential": 16, "by DFT, until clearly higher": 1}, "in_PBE0-D3(BJ)": {"bonds_to_the_centre": [{"ligand": "Me", "count": 2, "distances_Å": {"Al–C": 1.941}, "bond_order": 0.83, "relaxed_force_constant_N_per_m": 238, "ligand's_intrinsic_charge_e": -0.37}, {"ligand": "Cl", "count": 1, "distances_Å": {"Al–Cl": 2.114}, "bond_order": 0.94, "relaxed_force_constant_N_per_m": 235, "ligand's_intrinsic_charge_e": -0.39}], "angles_degrees": {"C–Al–C": [128], "C–Al–Cl": [116]}, "centre's_charge_e": {"intrinsic": 1.14, "Bader": 2.31}, "dipole_moment_D": 2.12, "highest_filled_level_eV": -7.92, "orbital_gap_eV": 7.22, "zero_point_energy_kJ_per_mol": 189.9, "entropy_at_298_K_J_per_mol_K": 350, "strongest_harmonic_infrared_bands_[cm⁻¹,km/mol]": [[454, 36], [693, 64], [722, 99], [748, 165], [1220, 48]], "atoms_Å": "Al 0.000 0.000 0.000; C -1.931 0.052 -0.186; H -2.400 -0.671 0.487; H -2.225 -0.234 -1.200; H -2.353 1.036 0.026; C 1.180 1.457 0.505; H 0.649 2.398 0.658; H 1.944 1.617 -0.261; H 1.714 1.215 1.428; Cl 0.928 -1.859 -0.391"}}, {"species": "PH3", "name": "phosphine", "formula": "H3P", "smiles": "P", "spin": "singlet"}], "run_times": ["search over shapes, conformers and spins, with the learned potential OrbMol-v2, 3 runs (4 to 14 atoms): 8 to 90 s each on 4 vCPUs (AMD EPYC).", "PBE0-D3(BJ) relaxations and vibrations, in the DFT code, 3 runs (4 to 14 atoms): 8 to 136 s each on 4 vCPUs (AMD EPYC).", "single points in four functionals, with PBE0's charges and bond orders, in the DFT code, 3 runs (4 to 14 atoms): 8 to 79 s each on 4 vCPUs (AMD EPYC).", "CCSD(T) in a triple-zeta basis, and MP2 in a quadruple-zeta one, in the DFT code (14 atoms): 51 s on 16 vCPUs (AMD EPYC).", "CCSD(T) in a triple-zeta basis, and MP2 in a quadruple-zeta one, in the DFT code (10 atoms): 15 s on 8 vCPUs (AMD EPYC).", "CCSD(T) in a triple-zeta basis, and MP2 in a quadruple-zeta one, in the DFT code (4 atoms): 4 s on 4 vCPUs (AMD EPYC).", "PBE0-D3(BJ) single points of the two unrelaxed fragments, in the DFT code (10 atoms): 7 s on 4 vCPUs (AMD EPYC)."]}